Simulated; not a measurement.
{"formula": "Mg2Si", "space_group": "Fm-3m", "property": "an insulator's gap by self-consistent GW, the same whatever the starting functional", "method": {"name": "QSGW, starting from the crystal as relaxed in r²SCAN", "program": "VASP 6.6.1; our DFT code", "as_run": ["QSGW, by VASP on top of our DFT code's G₀W₀, on the structure that r²SCAN relaxed in our DFT code, without spin–orbit coupling or phonons. Starting from HSE06, the levels and orbitals are iterated in both G and the screening."], "by_quantity": ["band gap, least direct gap: QSGW"], "in_general": "Quasiparticle self-consistent GW iterates the levels and orbitals until they reproduce themselves, so it doesn't depend on the starting functional. Its screening lacks the attraction between electrons and holes and is too weak, so its gaps were 0.55 eV wider than measured ones on average over 154 crystals (Großmann and colleagues, 2025). Spin–orbit coupling and phonons, which both narrow gaps, are left out. Our DFT code calculates the first step and VASP the further cycles. Our own scripts extrapolate the first step in plane waves and k-points, add the cycles' change, corrected for their coarse mesh, and interpolate onto denser bands."}, "notes": ["QSGW, by VASP on top of our DFT code's G₀W₀, on the structure that r²SCAN relaxed in our DFT code, without spin–orbit coupling or phonons. Starting from HSE06, the levels and orbitals are iterated in both G and the screening."], "values": {"band_gap_by_QSGW_in_eV": 0.88, "least_direct_gap_by_QSGW_in_eV": 2.65}, "structure": {"cell": {"a": 6.338}, "sites": [["Mg", "8c", 0.25, 0.25, 0.25], ["Si", "4a", 0, 0, 0]], "relaxed_in": "r²SCAN", "starting_structure": "a measured one from the Crystallography Open Database"}, "notes_on_the_results": {"notes": ["Band gap by QSGW: 0.88 eV, indirect, from Γ to X. The least direct gap is 2.65 eV, at Γ.", "Between the two edge states HSE06 gives a gap of 0.56 eV, one step of GW from it gives 0.88 and QSGW gives 0.88."], "on_the_method": {"caveats": ["The numerical error is about ±0.10 eV, its largest part from the first step's extrapolations."], "uncertainty_of_the_calculation": {"band gap": "0.1 eV"}}}, "run_times": {"this_calculation": ["Our DFT code, G₀W₀@HSE06 quasiparticle energies with their ground state, 3 runs (3 atoms, 157 bands, 100 eV screening cutoff): from 6 s (2×2×2 k-mesh) to 2.5 min (7×7×7 k-mesh) on 4 vCPUs (Intel Xeon), summing to 3.4 min.", "Our DFT code, G₀W₀@HSE06 quasiparticle energies with their ground state, 3 runs (3 atoms, 2×2×2 k-mesh): from 30 s (618 bands, 260 eV screening cutoff) to 5.8 min (2,136 bands, 600 eV screening cutoff) on 16 vCPUs (Intel Xeon), summing to 7.8 min.", "Our DFT code, r²SCAN single point with band energies, 2 runs (3 atoms, 7×7×7 k-mesh): 1 s (bands at 24 k-points) and 1 s (bands at 3 k-points) on 4 vCPUs (Intel Xeon)."]}}